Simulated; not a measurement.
{"step": "Ti(NH2)Br* → Ti(HBr)(NH)*", "face": "TiN(100)", "about": "Part of a network of reactions for the thermal atomic layer deposition of TiN on itself. The slab was cut from the crystal at rev-vdW-DF2's lattice (a = 4.230 Å), and is 6.4 Å thick, with its lowest 50% of atoms held and N and Ti outermost. In rev-vdW-DF2 it had the lowest surface energy of 6 endings with the film's own formula, of 6 low-index faces that aren't polar, each in its smallest cell. In rev-vdW-DF2's tests of this slab with Cl, CO and an adatom, a finer k-mesh than the energies' moved an energy of adsorption by up to 0.03 eV (1.4%), a wider cell (where the site was the same) by 0.010 eV (0.5%), and more held layers by 0.12 eV (6.2%), where the percentages are of those energies' mean size. Its low work function can bring the program's warning of density in the vacuum, but 7.5 Å more vacuum moved the energies of NH₃, NH₂ and Br by under 0.001 eV (0.1% of their binding). Vibrations are taken on a rigid slab, so by the reduced mass the stretch of a bond to one of its N, other than H's, can be a quarter or more too low.", "method": "Plane-wave PAW DFT in our DFT code. rev-vdW-DF2 made the structures and vibrations, from starts that learned potentials proposed, and r²SCAN+rVV10, optB88-vdW and RPBE are single points on those structures. optB88-vdW is close kin to rev-vdW-DF2, so their agreement shows little, and RPBE has no dispersion, so it binds large fragments too weakly. A star marks what is adsorbed. Each fragment is alone in its cell on a clean face, where a film that grows is crowded and rough. Energies are electronic, with no zero-point energy unless they say so. The slab is Ti48N48, with its lowest 48 atoms held, in a cell of 1.07 nm² by 25 Å, with a dipole correction. Its k-mesh is 2×2 shifted for structures and 3×3 for energies, which are extrapolated from a Gaussian smearing of 0.2 eV. Each energy had a search for lower electronic states. rev-vdW-DF2's also tested for a magnet, and the other methods have spin only where it found one. Wavenumbers are with the slab held still, so by the reduced mass the stretch of a bond to one of its atoms is too low, by up to about half where that atom is much the lighter. Reactants and products are each at their lowest found, and apart, from runs that aren't among those timed here. Atoms count as bonded within 1.22 times the sum of their covalent radii plus 0.1 Å, and hollows of different stacking aren't told apart.", "search": "The learned potential PET-MAD began 36 scans and 80 guesses with the bonds half made, and refined the lowest, which it also tried at 24 other places. Another learned potential climbed from 32 copies of the lowest tops. DFT tried 1 of the lowest paths, and a lower one may exist. Moves between sites and conformers are taken to be faster than the step. One calculator jumped between all these structures, which is the likely cause of any warning on its trajectory's energy.", "known_errors": ["Against 15 barriers of small molecules on Ru, Rh, Ir and NiAl, derived from measurements (three are those of functionals that match molecular beams, one of them RPBE), the mean absolute error was 0.41 eV (46% of the mean size) in rev-vdW-DF2, 0.50 (55%) in r²SCAN+rVV10, 0.35 (39%) in optB88-vdW and 0.16 (18%) in RPBE. On average rev-vdW-DF2 put the 7 from the gas 0.56 eV (77%) too low, the 5 splittings on the surface 0.29 eV (31%) too low and the 3 recombinations 0.28 eV (22%) too high. In rev-vdW-DF2, 29 differences between them of over 0.2 eV (0.87 on average) were 58% off, and 86% had the right sign. So rev-vdW-DF2 missed our pass mark (0.2 eV and 25%, with differences under 50% off and 85% right in sign). RPBE met it. Trends between faces are barely tested. No measured case had a halogen, a precursor or a large ligand, or was on Mo or a silicide.", "In all 26 whole reactions that were checked against tabulated enthalpies (of metal halides, carbonyls and RuO₄), all four methods put the way from the gaseous precursor to the film too far uphill, by a mean 1.6 to 1.9 eV a molecule (47% to 57% of the mean size). Their spread doesn't show this error, and how it's shared among the steps is unknown.", "A random 162 steps were searched again on PET-MAD alone, about three times as hard and from another seed. In rev-vdW-DF2 its top was over 0.1 eV lower (about 14% of a typical barrier) in 24, and that much higher in 11. Only 10 of the lower ones were converged saddles that lead to the products, and those were at most 0.5 eV lower.", "As a test of the program alone, VASP made r²SCAN+rVV10 single points on the same structures for 1099 steps of smaller fragments without spin. Its barriers differed from our DFT code's by a mean 0.004 eV (0.6% of their mean size), and by at most 0.03."], "outcome": "The top is a saddle that was converged on DFT's forces, with a negative curvature along its mode. DFT relaxations from its two sides gave the structures before and after it. Those could stop at 0.05 eV/Å, so either may be a shelf and no true minimum.", "top_above_the_reactants_eV": {"rev-vdW-DF2": 3.17, "r²SCAN+rVV10": 3.48, "optB88-vdW": 3.22, "RPBE": 2.97, "range": "0.51 eV, 16% of their mean size (0.31 eV without RPBE)"}, "reaction_energy_eV": {"rev-vdW-DF2": 2.9, "r²SCAN+rVV10": 3.22, "optB88-vdW": 2.93, "RPBE": 2.76, "range": "0.46 eV, 16% of their mean size (0.32 eV without RPBE)", "signs": "agree"}, "rates": {"about": "By transition-state theory, at kT/h over the highest in free energy of the top and the two sides, with no tunnelling, diffusion or count of equivalent paths. Where two fragments meet, a constant is per site, and is to be multiplied by both coverages. The adsorbate's atoms vibrate harmonically on a rigid slab, with imaginary modes and those under 50 cm⁻¹ raised to that, which understates the entropy of what is loosely bound.", "°C": [200, 300, 400], "forward": {"rev-vdW-DF2_zero_point_change_to_the_top_eV": -0.21, "rev-vdW-DF2_prefactor_over_the_top_at_300_°C_per_s": "2.0e+14", "log10_rate_constant_per_s": {"rev-vdW-DF2": [-17.4, -11.7, -7.7], "r²SCAN+rVV10": [-20.7, -14.5, -10.1], "optB88-vdW": [-18.0, -12.2, -8.2], "RPBE": [-15.3, -10.0, -6.3], "range": [5.4, 4.5, 3.8], "range_without_RPBE": [3.3, 2.8, 2.4]}}, "backward": {"rev-vdW-DF2_zero_point_change_to_the_top_eV": 0.0, "rev-vdW-DF2_prefactor_over_the_top_at_300_°C_per_s": "6.3e+13", "log10_rate_constant_per_s": {"rev-vdW-DF2": [10.9, 11.5, 11.9], "r²SCAN+rVV10": [11.0, 11.5, 11.9], "optB88-vdW": [10.6, 11.2, 11.6], "RPBE": [11.5, 12.0, 12.3], "range": [0.9, 0.8, 0.7], "range_without_RPBE": [0.4, 0.3, 0.3]}}}, "in_rev-vdW-DF2": {"apart": {"Ti(NH2)Br*": "Ti to 1 N and 4 Ti; Br to 1 Ti; N to 1 Ti", "Ti(HBr)(NH)*": "Ti to 1 N and 4 Ti; N to 1 Ti"}, "along_the_path": {"before": {"eV_against_the_top_on_the_structures_mesh": -3.15, "parting_N3–H4_Å": 1.03, "forming_Br2–H4_Å": 4.79, "bonded": "Ti to 1 N and 4 Ti; Br to 1 Ti; N to 1 Ti"}, "top": {"eV_against_the_top_on_the_structures_mesh": 0.0, "parting_N3–H4_Å": 2.79, "forming_Br2–H4_Å": 1.46, "bonded": "Ti to 1 N and 4 Ti; N to 1 Ti"}, "after": {"eV_against_the_top_on_the_structures_mesh": -0.23, "parting_N3–H4_Å": 4.69, "forming_Br2–H4_Å": 1.61, "bonded": "Ti to 1 N and 4 Ti; N to 1 Ti"}}, "at_the_top": {"bonds_to_the_slab_Å": {"Ti1–N(s)": [1.92], "Ti1–Ti(s)": [2.81, 2.98, 3.0, 3.13], "N3–Ti(s)": [2.17]}, "own_bonds_Å": {"Ti1–Br2": 2.72, "Ti1–N3": 1.78, "Br2–H4": 1.46, "N3–H5": 1.02}, "bader_charge_e": 0.15, "bader_charges_e": {"Ti1": 1.18, "Br2": -0.2, "N3": -1.34, "H4": 0.16, "H5": 0.36}, "work_function_eV": {"clean": 3.17, "with_it": 2.77}, "d_band_centre_of_the_bonded_atoms_when_clean_eV": 0.79, "largest_move_of_a_slab_atom_Å": 0.17, "wavenumbers_cm-1": "331i 58i 16 27 85 102 146 161 287 302 349 464 772 2152 3438", "structure_Å": "Ti1 0.00 0.00 1.94; Br2 -0.84 -0.19 4.52; N3 1.73 0.36 2.16; H4 0.58 0.11 4.69; H5 2.66 0.56 2.53; Ti(s) -0.59 2.13 -0.09; Ti(s) 2.00 0.41 0.00; Ti(s) -2.30 -0.45 -0.13; Ti(s) 0.27 -2.18 -0.09; N(s) -0.16 -0.02 0.02"}}, "run_times": ["a search for a fragment's poses with the learned potential PET-MAD (101 atoms): 303 s on 16 vCPUs (AMD EPYC).", "a search for a step's saddles with the learned potential PET-MAD (101 atoms): 2,684 s on 16 vCPUs (AMD EPYC).", "rev-vdW-DF2 search for a saddle and its ends in our DFT code, with the learned potential PET-MAD choosing the steps (101 atoms): 796 s on 16 vCPUs (AMD EPYC).", "rev-vdW-DF2 relaxation of a slab in our DFT code (96 atoms): 72 s on 16 vCPUs (Intel Xeon).", "rev-vdW-DF2 single point on a slab in our DFT code, with a search for lower electronic states, 3 runs (96 to 101 atoms): 53 to 1,184 s each on 16 vCPUs (AMD EPYC, Intel Xeon).", "r²SCAN+rVV10 single point on a slab in our DFT code, with a search for lower electronic states, 2 runs (96 to 101 atoms): 141 to 528 s each on 16 vCPUs (AMD EPYC, Intel Xeon).", "optB88-vdW single point on a slab in our DFT code, with a search for lower electronic states, 2 runs (96 to 101 atoms): 53 to 68 s each on 16 vCPUs (AMD EPYC).", "RPBE single point on a slab in our DFT code, with a search for lower electronic states, 2 runs (96 to 101 atoms): 82 to 125 s each on 16 vCPUs (Intel Xeon).", "searches for saddles and their ends with a learned potential, and not DFT (101 atoms): 29 s on one shared H100.", "rev-vdW-DF2 force constants of an adsorbate by finite differences in our DFT code (101 atoms): 481 s on 16 vCPUs (AMD EPYC)."]}